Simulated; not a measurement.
{"fragment": "SiCl", "formula": "SiCl", "covered_by": "O*, 15 in the cell, or 12.1 a nm²", "face": "tetragonal WSi₂(112)", "about": "Part of a network of reactions for the thermal atomic layer deposition of WSi2 on itself. The slab was cut from the crystal at rev-vdW-DF2's lattice (a = 3.226, c = 7.858 Å), and is 8.4 Å thick, with its lowest 57% of atoms held and Si outermost. In rev-vdW-DF2 it had the lowest surface energy of 19 endings of 9 low-index faces that aren't polar, each in its smallest cell, at chemical potentials midway between those of the film's equilibria with its two neighbouring solids. In rev-vdW-DF2's tests of this slab with Cl, CO and an adatom, a finer k-mesh than the energies' moved an energy of adsorption by up to 0.005 eV (0.3%), a wider cell (where the site was the same) by 0.04 eV (2.4%), and more held layers by 0.09 eV (5.5%), where the percentages are of those energies' mean size. Its outer atoms shift off their symmetric places, in patterns that lie within 0.02 eV a cell of one another. The film is taken to be this form of the crystal, though it may grow in another, or be amorphous.", "method": "Plane-wave PAW DFT in our DFT code. rev-vdW-DF2 made the structures and vibrations, from starts that learned potentials proposed, and r²SCAN+rVV10, optB88-vdW and RPBE are single points on those structures. optB88-vdW is close kin to rev-vdW-DF2, so their agreement shows little. RPBE has no dispersion, so it binds large fragments too weakly, to the slab and to each other. A star marks what is adsorbed. Energies are electronic, with no zero-point energy unless they say so. PET-MAD ran with D3 dispersion. The slab is W24Si60, with its lowest 48 atoms held, in a cell of 1.24 nm² by 25 Å, with a dipole correction. Its k-mesh is 2×2 shifted for structures and 3×3 for energies, which are extrapolated from a Gaussian smearing of 0.2 eV. Each energy had a search for lower electronic states. rev-vdW-DF2's also tested for a magnet, and the other methods have spin only where it found one. In a bond or a structure the slab's atoms are marked (s) and the layer's (l), and z is from the slab's highest atom under the layer alone. Atoms count as bonded within 1.22 times the sum of their covalent radii plus 0.1 Å, and hollows of different stacking aren't told apart. Wavenumbers are with the slab held still, so by the reduced mass the stretch of a bond to one of its atoms is too low, by up to about half where that atom is much the lighter. The layer is held still too, so the stretch of a heavy atom's bond to one of its light atoms can be several times too low. The layer's copies are spectators, and whatever the equation names is added to them. Every structure has that same count, which stay whole on the slab but are arranged anew, and its energy is taken against the layer alone, as its own search arranged it, which needn't be the lowest way. What is added can squeeze the spectators into the rest of a small cell, which can cost more than on a wide face at this coverage. Only a metal atom that is added, bare or in a complex, may bond to spectators, and not if one of its ligands is their like. Any other bond to one counts as another species, and so as another step. Whether such a layer would form, or last at a process's temperature, isn't tested here.", "the_layer_alone_in_rev-vdW-DF2": {"copies_by_their_bonds": {"O to 2 Si": 9, "O to 2 Si and 1 W": 6}, "copies_under_a_slab_atom": 3, "it_rebuilds_the_face": "It moves atoms of the slab by up to about 1.4 Å."}, "known_errors": ["Against 9 binding energies of H, O and small molecules on Ru, Rh and Ir, derived from measurements, the mean absolute error was 0.33 eV (29% of the mean size) in rev-vdW-DF2, 0.49 (43%) in r²SCAN+rVV10, 0.33 (29%) in optB88-vdW and 0.29 (25%) in RPBE. In rev-vdW-DF2, all of them were too strong. RPBE's error is mostly that of NH₃ and two alkanes, which it binds too weakly or not at all. In rev-vdW-DF2, 7 differences between them of over 0.2 eV (0.61 on average) were 25% off, and 100% had the right sign. So rev-vdW-DF2 missed our pass mark (0.2 eV and 25%, with differences under 50% off and 85% right in sign). Trends between faces are barely tested. No measured case had a halogen, a precursor or a large ligand, or was on Mo or a compound.", "That check is of clean faces. Among spectators only two values were checked, water's binding among O on Ru and CO's barrier to burning among O on Rh (with 0.44 of a layer, against the measured 0.5), and the mean absolute error was 0.18 eV (20% of the mean size) in rev-vdW-DF2, 0.33 (37%) in r²SCAN+rVV10, 0.18 (21%) in optB88-vdW and 0.27 (30%) in RPBE. These are too few for a pass.", "A lower arrangement may exist. A fragment that is no step's reactant has seldom had such a start.", "Of 161 random states and tops on covered faces, a search twice as long from another seed found one lower by over 0.1 eV for 29 (18%), by 1.12 eV at most, and only a higher one for 25. It found one for 1 of the 2 that had none.", "In 14 random cases with no spin in the narrower cells, VASP's r²SCAN+rVV10 gave the saddles' heights over their two ends within 0.008 eV of this program's on average (1.0% of their mean size), and 0.04 eV at worst."], "search": "The learned potential PET-MAD relaxed 124 starts, and then 64 changes to the lowest. Some were set aside, as it bonded to a spectator (57 starts); one of the slab's atoms left its site (16 starts); it broke up (9 starts). Another learned potential relaxed the lowest again. DFT relaxed 4 of the proposed structures.", "reaction": "SiH4(g) + HCl(g) → SiCl* + 2.5 H2(g)", "its_energy_eV": {"covered": {"rev-vdW-DF2": -0.57, "r²SCAN+rVV10": -0.88, "optB88-vdW": -0.35, "RPBE": 0.05, "range": "0.93 eV, 201% of their mean size (0.53 eV without RPBE)", "signs": "differ, but only by RPBE's"}, "clean": {"rev-vdW-DF2": -1.12, "r²SCAN+rVV10": -1.16, "optB88-vdW": -1.08, "RPBE": -0.64}}, "rise_from_the_clean_face_eV": {"rev-vdW-DF2": 0.55, "r²SCAN+rVV10": 0.28, "optB88-vdW": 0.73, "RPBE": 0.7, "range": "0.45 eV, 80% of their mean size (0.45 eV without RPBE)", "signs": "agree"}, "in_rev-vdW-DF2": {"bonded": "Si to 3 Si and 2 W", "bonded_on_the_clean_face": "Si to 2 Si and 1 W", "bonds_to_the_slab_Å": {"Si1–Si(s)": [2.35, 2.46, 2.68], "Si1–W(s)": [2.63, 2.65]}, "own_bonds_Å": {"Si1–Cl2": 2.13}, "bader_charge_e": -0.1, "bader_charges_e": {"Si1": 0.59, "Cl2": -0.69}, "work_function_eV": {"the_layer_alone": 5.66, "with_it": 5.85}, "wavenumbers_cm-1": "87 108 159 261 335 457", "to_the_nearest_spectators_Å": ["Si1–O(l) 3.23", "Si1–O(l) 3.29", "Cl2–O(l) 3.39"], "structure_Å": "Si1 0.00 0.00 -0.51; Cl2 -0.25 -0.06 1.60; Si(s) -0.98 -1.02 -2.52; W(s) -1.91 1.31 -1.75; W(s) 1.44 -1.78 -1.85; Si(s) 2.20 0.80 -0.66; Si(s) -0.62 2.57 -0.07; O(l) 2.93 0.35 0.81; O(l) -0.73 -3.00 0.65; O(l) -1.73 2.95 1.12"}, "notes_on_the_results": {"doubts": ["SiCl*, with the layer, moves an atom of the slab by about 1.77 Å, so it doesn't simply lie on the face as that was cut.", "In rev-vdW-DF2 2 of 4 starts of SiCl* didn't stay as they were. The lowest of those bonded to a spectator, or changed or pushed off one, 0.59 eV above the given state."]}, "run_times": ["a search for a fragment's layers with the learned potential PET-MAD (113 atoms): 4,256 s on 16 vCPUs (AMD EPYC).", "anneals by molecular dynamics, and relaxations with a learned potential, and not DFT (99 atoms): 131 s on one shared H100.", "relaxations with a learned potential, and not DFT, 2 runs (99 to 101 atoms): 1 to 2 s each on one shared H100.", "rev-vdW-DF2 relaxation of a slab in our DFT code, 7 runs (99 to 101 atoms): 87 to 162 s each on 16 vCPUs (AMD EPYC, Intel Xeon).", "rev-vdW-DF2 single point on a slab in our DFT code, with a search for lower electronic states, 3 runs (99 to 101 atoms): 31 to 345 s each on 16 vCPUs (AMD EPYC, Intel Xeon).", "a search for a fragment's poses with the learned potential PET-MAD (86 atoms): 161 s on 16 vCPUs (AMD EPYC).", "a search for a fragment's poses among spectators with the learned potential PET-MAD (101 atoms): 1,291 s on 16 vCPUs (Intel Xeon).", "r²SCAN+rVV10 single point on a slab in our DFT code, with a search for lower electronic states, 2 runs (99 to 101 atoms): 160 to 410 s each on 16 vCPUs (AMD EPYC, Intel Xeon).", "optB88-vdW single point on a slab in our DFT code, with a search for lower electronic states, 2 runs (99 to 101 atoms): 53 to 62 s each on 16 vCPUs (AMD EPYC).", "RPBE single point on a slab in our DFT code, with a search for lower electronic states, 2 runs (99 to 101 atoms): 32 to 61 s each on 16 vCPUs (AMD EPYC).", "rev-vdW-DF2 force constants of an adsorbate by finite differences in our DFT code (101 atoms): 188 s on 16 vCPUs (AMD EPYC)."]}